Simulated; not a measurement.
{"formula": "KCdZnBr5", "space_group": "C2/c", "property": "Bader charges", "method": {"name": "r²SCAN+rVV10, with Bader's analysis of the density", "program": "our DFT code", "known_error": "In our tests on over 100 crystals, our DFT code's and VASP's mean charges of an element differed by 0.01 e in the median, and by about 0.3 e at most, in perchlorates, where our DFT code's match a calculation with all the electrons."}, "notes": ["A Bader charge is not an oxidation state: in a salt it's usually smaller, and in an alloy it also counts how the atoms share the space.", "Our own script averages the atoms' charges, and gives any maximum of the density on a bond between two like atoms of a non-metal or metalloid to those atoms.", "The remaining notes are on the crystal's structure and ground state.", "The gap of a halide in r²SCAN+rVV10 is typically 25 to 35% too narrow, by our tests."], "structure": {"cell": {"a": 9.116, "b": 12.126, "c": 9.65, "beta": 112.32}, "sites": [["K", "4e", 0, 0.3552, 0.25], ["Cd", "4a", 0, 0, 0], ["Zn", "4e", 0, 0.6849, 0.25], ["Br", "4e", 0, 0.0887, 0.25], ["Br", "8f", 0.1273, 0.207, 0.6196], ["Br", "8f", 0.1817, 0.4284, 0.9485]], "relaxed_in": "r²SCAN+rVV10", "starting_structure": "a calculated one from the Alexandria database"}, "values": {"mean_charges_e": {"K": 0.86, "Cd": 1.1, "Zn": 1.03, "Br": -0.6}, "mean_basin_volumes_Å3": {"K": 22.4, "Cd": 17.3, "Zn": 13.8, "Br": 38.6}}, "ground_state": {"method": "r²SCAN+rVV10", "program": "our DFT code", "energy_above_hull_meV_per_atom": 26, "magnetic_order": "none"}, "run_times": {"this_property": ["Our DFT code, r²SCAN+rVV10 single point with Bader charges (16 atoms, 84 k-points): 18 s on 16 vCPUs (Intel Xeon)."]}}